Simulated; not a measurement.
{"formula": "V3Ru3Pt2", "space_group": "Pmmm", "property": "optical response and colour of a metal", "method": {"name": "r²SCAN", "program": "dft", "known_error": "In our tests on 21 metals, its reflectance near 633 nm missed the measured one by 4 percentage points in the median, but by 19 to 28 in copper, TiN and AuAl₂, and in an earlier test by 38 in VN."}, "notes": ["The spectrum is that of independent particles, without local fields or spin–orbit coupling. The free electrons' damping isn't calculated, but taken as 0.1 eV. The transitions between bands are smeared by 0.1 eV, and their lifetimes, which would smooth peaks and dips, are left out.", "A reflectance is a flat surface's at normal incidence, and the colour is that of its mirror reflection in daylight. They and ε are means over polarisations. The film is free-standing and has that mean ε, and the sunlight is AM1.5G. The sphere is far smaller than the wavelength, and a value for a range is a mean over photon energy.", "These are the figures of the magnetic order that is given, and can change much with that order. The plasma energy and colour can be far off if the moments are false.", "The lowest plasmon is taken as the first energy at which ε₁ rises through zero with an ε₂ under 2, or under 5 if that zero is sharp. The strongest peak of energy loss can lie far higher. Over 8 eV ε₁ often grazes zero, so the plasmon can be many eV wide, and another zero could have counted. Its energy hasn't been tested against measurement.", "The remaining notes are on the crystal's structure and ground state.", "r²SCAN can give a metal moments that are too large, or that the real one lacks, and can choose the wrong order."], "values": {"unscreened_plasma_energy_of_free_electrons_eV": 4.93, "least_unscreened_plasma_energy_over_polarisations_eV": 4.18, "polarisation_of_plasmon_and_onset": "along b", "lowest_plasmon_eV": 12.3, "interband_onset_eV": null, "reflectance_percent": {"450 nm": 66, "550 nm": 65, "633 nm": 65, "650 nm": 64}, "permittivity_at_633_nm": {"ε1": 2.3, "ε2": 44}, "interband_ε2": {"0.5 eV": 89, "0.75 eV": 66, "1 eV": 52, "1.25 eV": 47, "1.5 eV": 42, "2 eV": 43, "3 eV": 30, "5 eV": 7.9}, "colour_CIELAB": {"L*": 85, "a*": 0, "b*": -1, "C*": 1}, "sunlight_absorbed_by_an_opaque_piece_percent": 33, "daylight_through_a_10_nm_film_percent": 9, "width_of_hyperbolic_range_eV": 0.0, "absorption_of_a_small_sphere_in_water_um2_per_um3": {"400 to 700 nm": 7.0, "700 to 1350 nm": 3.0}, "mean_interband_ε2_from_800_to_2500_nm": 56}, "structure": {"cell": {"a": 3.716, "b": 3.846, "c": 7.756}, "sites": [["V", "1a", 0, 0, 0], ["V", "2r", 0, 0.5, 0.2661], ["Ru", "1c", 0, 0, 0.5], ["Ru", "1f", 0.5, 0.5, 0], ["Ru", "1h", 0.5, 0.5, 0.5], ["Pt", "2s", 0.5, 0, 0.2488]], "relaxed_in": "r²SCAN", "starting_structure": "a calculated one from the Alexandria database"}, "ground_state": {"method": "r²SCAN", "program": "dft", "energy_above_hull_meV_per_atom": 46, "magnetic_order": "ferromagnetic"}, "notes_on_the_results": {"notes": ["The free electrons' plasma energy is 4.93 eV (5.2 along a, 5.3 along b and 4.2 along c). The plasmon is given for light polarised along b, where the crystal conducts best. That polarisation's ε₁ first rises through zero at 1.31 eV, but with an ε₂ of 44 that is too damped to count as a plasmon. The lowest zero that is sharp, or has little loss, is the plasmon at 12.30 eV.", "For light polarised along b, the ε₂ of the transitions between bands is already over 1 at 0.3 eV, the lowest energy that is looked at, so no onset is given. A clear window, in which it stays under 1 just above the plasmon, is looked for only where the plasmon lies under 5 eV.", "At 633 nm, depending on the polarisation, it reflects 65% along a, 63% along b and 65% along c, a contrast of 2 points.", "The absorption of a small sphere of it in water has no strong, clear peak between 0.5 and 5 eV, but rises to 58 μm² per μm³ by 5 eV. The sphere's plasmon needs ε₁ near −3.5 and a small ε₂.", "From 0.92 eV to 1.31 eV, ε₁ is negative for one polarisation and positive for another, and that is the widest of several such stretches. But to count as hyperbolic it has to be larger in size than ε₂ in both, and no such range is 0.05 eV wide. Within that stretch it comes nearest at 1.08 eV, where ε is 4.5 + 51i along a, −8.5 + 49i along b and 4.2 + 57i along c."]}, "run_times": {"this_property": ["r²SCAN single point with independent-particle optics (8 atoms, 800 k-points, 400-point k-mesh for the optics, 140 bands, k·p interpolation between the k-points, spin-polarised): 88 s on 16 vCPUs (AMD EPYC)."]}}